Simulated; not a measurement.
{"formula": "Sr5LaAg6", "space_group": "Immm", "property": "relaxed structure and formation energy", "method": {"name": "r²SCAN", "program": "dft", "known_error": "On alloys and other crystals with few anions or none in our tests, it missed measured formation enthalpies by 0.05 eV per atom and volumes by 1.5% on average. Its competing phases and elements may have used any of our builds. Put on one zero, their energies agreed within 0.13 meV per atom in nine of ten, but about one magnetic run in fifty ended in another state."}, "notes": ["A learned potential took the relaxation's first steps, and DFT finished it. No distortion of lower symmetry was looked for, except any that an order of spins or orbitals brings, so the crystal may be unstable against one.", "The hull is built from a list of measured and predicted phases of these elements, in the same method. Most of those were relaxed by a learned potential and then loosely by DFT, which in a few left the potential's cell as it was.", "In our tests the cohesive energies of 22 transition metals missed by 0.4 eV per atom on average, and a compound carries its elements' errors in proportion.", "The states at the Fermi level are averaged over about 0.1 eV.", "A label such as Sr1 counts that element's sites, in the structure's order.", "The formation energy is relative to fcc Sr (ferromagnetic in r²SCAN, unlike the real metal; the moments lower that metal by about 8 meV per Sr atom), double hcp La and fcc Ag.", "Our list of phases has no other structure of this formula, so none was compared."], "structure": {"cell": {"a": 5.506, "b": 7.709, "c": 16.494}, "sites": [["Sr", "2a", 0, 0, 0], ["Sr", "4i", 0, 0, 0.3291], ["Sr", "4j", 0.5, 0, 0.1632], ["La", "2d", 0.5, 0, 0.5], ["Ag", "4h", 0, 0.2266, 0.5], ["Ag", "8l", 0, 0.2601, 0.1613]], "relaxed_in": "r²SCAN", "before_relaxation": {"source": "a calculated one from the Alexandria database", "space_group": "Immm", "cell": {"a": 5.555, "b": 7.771, "c": 16.599}, "sites": [["Sr", "2a", 0, 0, 0], ["Sr", "4i", 0, 0, 0.3292], ["Sr", "4j", 0.5, 0, 0.1632], ["La", "2d", 0.5, 0, 0.5], ["Ag", "4h", 0, 0.2257, 0.5], ["Ag", "8l", 0, 0.2601, 0.1613]]}}, "values": {"formation_energy_eV_per_atom": -0.238, "energy_above_hull_meV_per_atom": 48, "cohesive_energy_eV_per_atom": 2.75, "band_gap_eV": 0.0, "states_at_fermi_level_per_eV_per_atom": 0.77, "unenhanced_sommerfeld_coefficient_mJ_per_K2_per_mol_of_atoms": 1.81, "density_g_per_cm3": 5.81, "volume_Å3_per_atom": 29.17, "magnetic_order": "none", "dimensions_of_bonding": 3, "is_polar": false, "nearest_neighbours_Å": {"La–Ag": 3.24, "Sr–Ag": 3.32}, "neighbours": {"Sr1": "8 Ag (4 at 3.33 and 4 at 3.47 Å), 4 Sr at 3.85 Å and 2 La at 3.85 Å", "Sr2": "8 Ag (6 at 3.32 and 2 at 3.42 Å) and 4 Sr (2 at 3.86 and 2 at 3.88 Å)", "Sr3": "8 Ag (4 at 3.41, 2 at 3.42 and 2 at 3.44 Å) and 6 Sr (2 at 3.85, 2 at 3.86 and 2 at 3.88 Å)", "La": "8 Ag (4 at 3.24 and 4 at 3.26 Å) and 6 Sr (2 at 3.85 and 4 at 3.94 Å)", "Ag1": "2 La at 3.26 Å, 6 Sr (2 at 3.32, 2 at 3.42 and 2 at 3.47 Å) and 1 Ag at 3.49 Å", "Ag2": "1 La at 3.24 Å, 7 Sr at 3.32 to 3.44 Å and 1 Ag at 3.70 Å"}, "lowest_mixture_of_other_formulas": [{"formula": "SrAg", "space_group": "Pnma", "share_of_atoms": 0.833, "formation_energy_eV_per_atom": -0.29, "structure_is_from": "the Materials Project"}, {"formula": "LaAg", "space_group": "Pnma", "share_of_atoms": 0.167, "formation_energy_eV_per_atom": -0.268, "structure_is_by_analogy": true}], "energy_above_that_mixture_meV_per_atom": 48}, "notes_on_the_results": {"notes": ["No lower state came from starting with parallel spins."]}, "run_times": {"relaxation_and_ground_state": ["The learned potential PET-MAD, first guess at the structure, which DFT may not use (12 atoms): 10 s on 4 vCPUs (Intel Xeon).", "r²SCAN single point, 2 runs (12 atoms): 17 s (120 k-points, light settings) and 21 s (24 k-points, spin-polarised) on 4 vCPUs (Intel Xeon).", "r²SCAN single point, 3 runs (12 atoms): from 8 s to 24 s (both of those: 120 k-points, spin-polarised, light settings) on 16 vCPUs, summing to 53 s.", "r²SCAN relaxation (12 atoms, 135 k-points, 4 steps): 13 s on 16 vCPUs (AMD EPYC).", "r²SCAN single point with band energies (12 atoms, 135 k-points, bands at 110 k-points): 16 s on 16 vCPUs (AMD EPYC).", "Together these used 25 vCPU-minutes."]}}